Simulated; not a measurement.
{"formula": "Ca3Zn11", "space_group": "Immm", "property": "Bader charges", "method": {"name": "r²SCAN, with Bader's analysis of the density", "program": "our DFT code", "known_error": "In our tests on over 100 crystals, our DFT code's and VASP's mean charges of an element differed by 0.01 e in the median, and by about 0.3 e at most, in perchlorates, where our DFT code's match a calculation with all the electrons."}, "notes": ["Sites are numbered by element in the order of the structure's list, and are given only where an element's atoms differ by 0.05 e or more.", "A Bader charge is not an oxidation state: in a salt it's usually smaller, and in an alloy it also counts how the atoms share the space.", "Our own script averages the atoms' charges, and gives any maximum of the density on a bond between two like atoms of a non-metal or metalloid to those atoms.", "Electrons between the atoms, as in an electride, count as an atom's unless the density has a maximum there."], "structure": {"cell": {"a": 4.33, "b": 9.018, "c": 12.941}, "sites": [["Ca", "2a", 0, 0, 0], ["Ca", "4i", 0, 0, 0.2983], ["Zn", "2d", 0.5, 0, 0.5], ["Zn", "4h", 0, 0.1949, 0.5], ["Zn", "8l", 0, 0.2844, 0.1294], ["Zn", "8l", 0, 0.356, 0.3347]], "relaxed_in": "r²SCAN", "starting_structure": "a calculated one from the Open Quantum Materials Database"}, "values": {"mean_charges_e": {"Ca": 1.36, "Zn": -0.37}, "charges_of_unlike_sites_e": {"Zn1": -0.33, "Zn2": -0.2, "Zn3": -0.38, "Zn4": -0.45}, "mean_basin_volumes_Å3": {"Ca": 13.9, "Zn": 19.2}}, "ground_state": {"method": "r²SCAN", "program": "our DFT code", "energy_above_hull_meV_per_atom": 9, "magnetic_order": "none"}, "run_times": {"this_property": ["Our DFT code, r²SCAN single point with Bader charges (14 atoms, 400 k-points): 17 s on 16 vCPUs (AMD EPYC)."]}}